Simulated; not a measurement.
{"formula": "Gd3ReO8", "space_group": "P2_1/c", "property": "orbital make-up of the electronic states", "method": {"name": "r²SCAN, with Löwdin's projections of the states", "program": "our DFT code", "known_error": "In our tests on 61 crystals, our DFT code and VASP agreed within 0.05 eV on a centre and 1 point on a share nine times in ten, but another choice of orbitals often changes a share by 10 to 60% of itself, and typically moves a centre by 0.1 eV, or by 0.3 for an early metal's d and 0.7 for a metal's p."}, "notes": ["Our DFT code projects the states on free atoms' orbitals, made orthogonal by Löwdin's method, and our own script averages over energy, so counts and shares are approximate.", "A shell's centre is the mean energy of the middle 80% of its filled states, over all its element's atoms, and its marks are the means around their 10% and 90% points. Its count includes its share of the bonds, so a formally empty shell has one too.", "What a shell has below the lowest energy that is counted, as in the 2s bands of N, O and F, is left out, so its count can be short.", "r²SCAN puts Gd's filled 4f states about 3 eV too high, and its empty ones too low.", "Energies are from the valence-band top, and states are counted down to −12 eV. A shell may have gaps between its marks, so its centre is a mean and needn't be a level. Weight in a distant band can pull a mark far out, and the centre too.", "The shares of the highest filled and the lowest empty state are means over any states that are degenerate with them. Those within 0.3 eV can differ, since a flatter band nearby can outweigh that state.", "The rest of the states lies in shells that aren't named, such as most elements' outer s, or in no orbital, as between the atoms. Most metals' empty p shells aren't projected on, so their neighbours' counts and shares take in part of that weight.", "The d shell of Gd is wide enough to take in part of the neighbours' states, so its weight in the filled states can be too high.", "These states are calculated without spin–orbit coupling, which would split Gd 4f and Re 5d.", "The remaining notes are on the crystal's structure and ground state.", "The gap in r²SCAN is typically 20 to 30% too narrow, by our tests.", "r²SCAN can choose the wrong magnetic order, or give one to a crystal that really has none."], "caution": "The crystal's structure or ground state is in some doubt; see the notes after the results.", "structure": {"cell": {"a": 7.292, "b": 6.059, "c": 14.582, "beta": 111.15}, "sites": [["Gd", "4e", 0.0962, 0.2412, 0.2012], ["Gd", "4e", 0.1611, 0.2016, 0.4455], ["Gd", "4e", 0.3939, 0.6892, 0.3334], ["Re", "4e", 0.3211, 0.7452, 0.0903], ["O", "4e", 0.0892, 0.6966, 0.9815], ["O", "4e", 0.1468, 0.0279, 0.8413], ["O", "4e", 0.1688, 0.6505, 0.1693], ["O", "4e", 0.1867, 0.528, 0.827], ["O", "4e", 0.2497, 0.0417, 0.0957], ["O", "4e", 0.3771, 0.051, 0.5895], ["O", "4e", 0.4699, 0.2047, 0.7885], ["O", "4e", 0.4748, 0.699, 0.5205]], "relaxed_in": "r²SCAN", "starting_structure": "a measured one from the Crystallography Open Database"}, "values": {"filled_shells": {"Gd 5d": {"electrons_per_atom": 1.1, "centre_eV": -2.46, "lower_mark_eV": -5.3, "upper_mark_eV": -0.8}, "Gd 4f": {"electrons_per_atom": 7.1, "centre_eV": -2.27, "lower_mark_eV": -2.6, "upper_mark_eV": -1.6}, "Re 5d": {"electrons_per_atom": 3.8, "centre_eV": -5.36, "lower_mark_eV": -5.9, "upper_mark_eV": -3.7}, "O 2p": {"electrons_per_atom": 4.8, "centre_eV": -2.21, "lower_mark_eV": -5.3, "upper_mark_eV": -0.5}}, "shares_within_0.3_eV_of_the_valence_band_top_percent": {"O 2p": 88, "Gd 4f": 6, "Gd 5d": 3, "Re 5d": 1, "the rest": 2}, "shares_within_0.3_eV_of_the_conduction_band_bottom_percent": {"Re 5d": 54, "O 2p": 34, "Gd 5d": 7, "Gd 4f": 1, "the rest": 4}, "shares_of_the_highest_filled_state_percent": {"O 2p": 86, "Gd 4f": 6, "Gd 5d": 3, "Re 5d": 2, "the rest": 3}, "shares_of_the_lowest_empty_state_percent": {"Re 5d": 55, "O 2p": 31, "Gd 5d": 9, "Gd 4f": 2, "the rest": 3}}, "ground_state": {"method": "r²SCAN", "program": "our DFT code", "energy_above_hull_meV_per_atom": 0, "magnetic_order": "antiferromagnetic", "kind_of_order_is_decided_in_this_method": false}, "notes_on_the_results": {"notes": ["The remaining notes are on the crystal's structure and ground state.", "Learned potentials relaxed some other structures of this formula and put them higher, and DFT didn't calculate them, so one may still be lower.", "The magnetic order is undecided, since the lowest states are too close to rank with confidence."]}, "run_times": {"this_property": ["Our DFT code, r²SCAN single point with density of states (48 atoms, 48 k-points, 288-point k-mesh for the density of states, spin-polarised): 25 min on 16 vCPUs (AMD EPYC)."]}}